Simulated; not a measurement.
{"formula": "SrNi2(PO4)2·2H2O", "space_group": "C2/m", "property": "Bader charges", "method": {"name": "r²SCAN+U (U = 2.4 eV on Ni), with Bader's analysis of the density", "program": "our DFT code", "known_error": "In our tests on over 100 crystals, our DFT code's and VASP's mean charges of an element differed by 0.01 e in the median, and by about 0.3 e at most, in perchlorates, where our DFT code's match a calculation with all the electrons."}, "notes": ["Sites are numbered by element in the order of the structure's list, and are given only where an element's atoms differ by 0.05 e or more.", "A Bader charge is not an oxidation state: in a salt it's usually smaller, and in an alloy it also counts how the atoms share the space.", "Our own script averages the atoms' charges, and gives any maximum of the density on a bond between two like atoms of a non-metal or metalloid to those atoms.", "The remaining notes are on the crystal's structure and ground state.", "In our tests on oxides of divalent Mn or Ni, the gap in r²SCAN with a U was mostly too narrow, by up to 1.8 eV.", "r²SCAN+U can choose the wrong magnetic order, or give one to a crystal that really has none."], "values": {"mean_charges_e": {"Sr": 1.71, "Ni": 1.4, "H": 0.65, "P": 3.87, "O": -1.48}, "charges_of_unlike_sites_e": {"H1": 0.62, "H2": 0.68, "O1": -1.25, "O2": -1.57, "O3": -1.52, "O4": -1.54}, "mean_basin_volumes_Å3": {"Sr": 17.1, "Ni": 8.6, "H": 1.4, "P": 2.8, "O": 13.5}}, "structure": {"cell": {"a": 8.923, "b": 6.009, "c": 7.401, "beta": 114.22}, "sites": [["Sr", "2a", 0, 0, 0], ["Ni", "4f", 0.25, 0.25, 0.5], ["H", "4i", 0.0753, 0, 0.6351], ["H", "4i", 0.2544, 0, 0.7907], ["P", "4i", 0.4127, 0, 0.2227], ["O", "4i", 0.1852, 0, 0.6393], ["O", "4i", 0.2969, 0, 0.0036], ["O", "4i", 0.2978, 0, 0.3367], ["O", "8j", 0.0203, 0.2879, 0.2747]], "relaxed_in": "r²SCAN+U (U = 2.4 eV on Ni)", "starting_structure": "a measured one from the Crystallography Open Database"}, "ground_state": {"method": "r²SCAN+U", "program": "our DFT code", "energy_above_hull_meV_per_atom": 0, "magnetic_order": "antiferromagnetic"}, "run_times": {"this_property": ["Our DFT code, r²SCAN+U single point with Bader charges (38 atoms, 120 k-points, spin-polarised): 88 s on 16 vCPUs (AMD EPYC)."]}}